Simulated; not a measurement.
{"formula": "Hf2ZrNi2", "space_group": "P4/mbm", "property": "orbital make-up of the electronic states", "method": {"name": "r²SCAN, with Löwdin's projections of the states", "program": "our DFT code", "known_error": "In our tests on 61 crystals, our DFT code and VASP agreed within 0.05 eV on a centre and 1 point on a share nine times in ten, but another choice of orbitals often changes a share by 10 to 60% of itself, and typically moves a centre by 0.1 eV, or by 0.3 for an early metal's d and 0.7 for a metal's p."}, "notes": ["Our DFT code projects the states on free atoms' orbitals, made orthogonal by Löwdin's method, and our own script averages over energy, so counts and shares are approximate.", "A shell's centre is the mean energy of the middle 80% of its filled states, over all its element's atoms, and its marks are the means around their 10% and 90% points. Its count includes its share of the bonds, so a formally empty shell has one too.", "Energies are from the Fermi level, and states are counted down to −12 eV, or −17 for Hf 5d and Zr 4d. A shell may have gaps between its marks, so its centre is a mean and needn't be a level. Weight in a distant band can pull a mark far out, and the centre too.", "Densities of states are of both spins, and are converged to about 5%, except beside narrow peaks and in dips. Those at the Fermi level are averaged over about 0.1 eV, so beside a steep edge they take in its tail.", "The rest of the states lies in shells that aren't named, such as most elements' outer s, or in no orbital, as between the atoms. Most metals' empty p shells aren't projected on, so their neighbours' counts and shares take in part of that weight.", "These states are calculated without spin–orbit coupling, which would split Hf 5d."], "structure": {"cell": {"a": 7.3, "c": 3.255}, "sites": [["Hf", "4g", 0.1641, 0.6641, 0], ["Zr", "2b", 0, 0, 0.5], ["Ni", "4h", 0.3752, 0.8752, 0.5]], "relaxed_in": "r²SCAN", "starting_structure": "a calculated one from the Alexandria database"}, "values": {"filled_shells": {"Hf 5d": {"electrons_per_atom": 3.1, "centre_eV": -2.22, "lower_mark_eV": -4.1, "upper_mark_eV": -0.4}, "Zr 4d": {"electrons_per_atom": 3.1, "centre_eV": -1.68, "lower_mark_eV": -3.9, "upper_mark_eV": -0.3}, "Ni 3d": {"electrons_per_atom": 8.8, "centre_eV": -2.36, "lower_mark_eV": -3.4, "upper_mark_eV": -1.3}}, "states_at_the_fermi_level_per_eV_per_atom": 0.88, "mean_states_per_eV_per_atom_in_ranges_from_the_fermi_level": {"−1.5 to 0 eV": 0.94, "−0.3 to 0 eV": 0.86, "0 to 0.3 eV": 0.82, "0 to 1.5 eV": 1.02}, "shares_at_the_fermi_level_percent": {"Hf 5d": 37, "Zr 4d": 27, "Ni 3d": 16, "the rest": 20}, "states_at_the_fermi_level_per_eV_per_atom_of_its_element": {"Hf 5d": 0.81, "Zr 4d": 1.19, "Ni 3d": 0.36}}, "ground_state": {"method": "r²SCAN", "program": "our DFT code", "energy_above_hull_meV_per_atom": 66, "magnetic_order": "none"}, "notes_on_the_results": {"notes": ["Within 1.5 eV of the Fermi level the density of states, per eV and atom and averaged over about 0.1 eV, is highest (1.49) at +0.70 eV. It stays above half of that from +0.33 to +1.43 eV. Within 1.5 eV of the Fermi level it is lowest (0.61) at −1.20 eV."]}, "run_times": {"this_property": ["Our DFT code, r²SCAN single point with density of states (10 atoms, 275 k-points, 1,620-point k-mesh for the density of states): 35 s on 16 vCPUs (Intel Xeon)."]}}